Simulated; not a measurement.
{"series": "Permittivity and gap: Ruddlesden–Popper A₂TiO₄, as a (001) film at 0% biaxial strain", "what_changes": "A", "about": "These values are gathered from the members' own records, and the series may have further members that aren't given here. A pair of members is compared in the methods that have both. The methods disagree on it if two put it in opposite orders, each by more than any stated margin, and it's otherwise too close to tell if one is within that margin. Signs are counted likewise. A percentage is null where the mean size is within the margin. Agreement between methods doesn't show that they're right.", "quantities": [{"quantity": "1000 over the static permittivity normal to the film", "methods_and_checks": ["DFT in VASP at 0 K, in small ordered cells, from structures that the learned potential PET-MAD proposed. Each functional has its own relaxations. A ferroelectric cell's permittivity is that of one frozen domain. So a dopant or strain that makes it more polar can lower it here, and yet raise it at room temperature, by bringing the Curie point nearer. No such permittivity has a check against measurements. Of the checks against measurements that bear on such cells, r²SCAN+rVV10 passed 2 and missed 3, as the members' records say."], "members": [{"member": "Ba", "note": "By formal charges, its ions' shifts give a polarisation in µC/cm² of 7.8 in r²SCAN+rVV10, 7 in PBEsol and 0 in the LDA. Its own record lists a doubt.", "r²SCAN+rVV10": 50.7, "PBEsol": 47.7, "LDA": 50.4}, {"member": "Ca", "r²SCAN+rVV10": 55.4, "PBEsol": 53.7, "LDA": 57.1}, {"member": "Sr", "r²SCAN+rVV10": 53.0, "PBEsol": 50.4, "LDA": 54.0}], "agreement": {"margin": 0.6, "all methods": {"on_each_member's_sign": {"agree": 3, "disagree": 0}, "on_each_pair's_order": {"agree": 3, "disagree": 0}}, "PBEsol against r²SCAN+rVV10": {"on_each_member's_sign": {"agree": 3, "disagree": 0}, "on_each_pair's_order": {"agree": 3, "disagree": 0}, "mean_difference": -2.43, "mean_absolute_difference_as_percent_of_the_mean_size": 4.6, "mean_absolute_difference_in_changes_between_members_as_percent_of_their_mean_size": 27.7}, "LDA against r²SCAN+rVV10": {"on_each_member's_sign": {"agree": 3, "disagree": 0}, "on_each_pair's_order": {"agree": 3, "disagree": 0}, "mean_difference": 0.8, "mean_absolute_difference_as_percent_of_the_mean_size": 1.9, "mean_absolute_difference_in_changes_between_members_as_percent_of_their_mean_size": 42.6}}}, {"quantity": "1000 over the mean static permittivity", "methods_and_checks": ["DFT in VASP at 0 K, in small ordered cells, from structures that the learned potential PET-MAD proposed. Each functional has its own relaxations. A ferroelectric cell's permittivity is that of one frozen domain. So a dopant or strain that makes it more polar can lower it here, and yet raise it at room temperature, by bringing the Curie point nearer. No such permittivity has a check against measurements. Of the checks against measurements that bear on such cells, r²SCAN+rVV10 passed 2 and missed 3, as the members' records say."], "members": [{"member": "Ba", "note": "By formal charges, its ions' shifts give a polarisation in µC/cm² of 7.8 in r²SCAN+rVV10, 7 in PBEsol and 0 in the LDA. Its own record lists a doubt.", "r²SCAN+rVV10": 12.9, "PBEsol": 9.2, "LDA": 4.4}, {"member": "Ca", "r²SCAN+rVV10": 18.5, "PBEsol": 15.8, "LDA": 20.8}, {"member": "Sr", "r²SCAN+rVV10": 18.8, "PBEsol": 15.4, "LDA": 19.6}], "agreement": {"margin": 0.4, "all methods": {"on_each_member's_sign": {"agree": 3, "disagree": 0}, "on_each_pair's_order": {"agree": 2, "disagree": 0, "too_close_to_tell": 1}}, "PBEsol against r²SCAN+rVV10": {"on_each_member's_sign": {"agree": 3, "disagree": 0}, "on_each_pair's_order": {"agree": 2, "disagree": 0, "too_close_to_tell": 1}, "mean_difference": -3.27, "mean_absolute_difference_as_percent_of_the_mean_size": 19.5, "mean_absolute_difference_in_changes_between_members_as_percent_of_their_mean_size": 16.9}, "LDA against r²SCAN+rVV10": {"on_each_member's_sign": {"agree": 3, "disagree": 0}, "on_each_pair's_order": {"agree": 2, "disagree": 0, "too_close_to_tell": 1}, "mean_difference": -1.8, "mean_absolute_difference_as_percent_of_the_mean_size": 23.1, "mean_absolute_difference_in_changes_between_members_as_percent_of_their_mean_size": 183.1}}}, {"quantity": "the permittivity between fields of ±1 MV/cm normal to the film", "methods_and_checks": ["DFT in VASP at 0 K, in small ordered cells, from structures that the learned potential PET-MAD proposed. Each functional has its own relaxations. Of the checks against measurements that bear on such cells, r²SCAN+rVV10 passed none and missed 1, as the members' records say."], "members": [{"member": "Ba", "note": "Its own record lists a doubt.", "r²SCAN+rVV10": 19.8, "PBEsol": 21.0, "LDA": 19.8}, {"member": "Ca", "r²SCAN+rVV10": 18.1, "PBEsol": 18.6, "LDA": 17.5}, {"member": "Sr", "r²SCAN+rVV10": 18.9, "PBEsol": 19.8, "LDA": 18.5}], "agreement": {"margin": 0.6, "all methods": {"on_each_member's_sign": {"agree": 3, "disagree": 0}, "on_each_pair's_order": {"agree": 3, "disagree": 0}}, "PBEsol against r²SCAN+rVV10": {"on_each_member's_sign": {"agree": 3, "disagree": 0}, "on_each_pair's_order": {"agree": 3, "disagree": 0}, "mean_difference": 0.867, "mean_absolute_difference_as_percent_of_the_mean_size": 4.6, "mean_absolute_difference_in_changes_between_members_as_percent_of_their_mean_size": 41.2}, "LDA against r²SCAN+rVV10": {"on_each_member's_sign": {"agree": 3, "disagree": 0}, "on_each_pair's_order": {"agree": 3, "disagree": 0}, "mean_difference": -0.333, "mean_absolute_difference_as_percent_of_the_mean_size": 1.8, "mean_absolute_difference_in_changes_between_members_as_percent_of_their_mean_size": 35.3}}}, {"quantity": "the gap, in eV", "methods_and_checks": ["DFT in VASP at 0 K, in small ordered cells, from structures that the learned potential PET-MAD proposed. Each functional has its own relaxations, but for the hybrids and any G₀W₀, which are on the r²SCAN+rVV10 structures. Of the checks against measurements that bear on such cells, HSE06 passed 1 and missed none, as the members' records say."], "members": [{"member": "Ba", "note": "Its own record lists a doubt.", "r²SCAN+rVV10": 2.38, "PBEsol": 1.9, "LDA": 1.72, "HSE06": 3.52, "dielectric-dependent hybrid": 3.75, "G₀W₀": 4.08}, {"member": "Ca", "r²SCAN+rVV10": 2.85, "PBEsol": 2.4, "LDA": 2.4, "HSE06": 4.02, "dielectric-dependent hybrid": 4.27}, {"member": "Sr", "r²SCAN+rVV10": 2.43, "PBEsol": 2.0, "LDA": 1.99, "HSE06": 3.55, "dielectric-dependent hybrid": 3.82}], "agreement": {"margin": 0.02, "all methods": {"on_each_member's_sign": {"agree": 3, "disagree": 0}, "on_each_pair's_order": {"agree": 3, "disagree": 0}}, "PBEsol against r²SCAN+rVV10": {"on_each_member's_sign": {"agree": 3, "disagree": 0}, "on_each_pair's_order": {"agree": 3, "disagree": 0}, "mean_difference": -0.453, "mean_absolute_difference_as_percent_of_the_mean_size": 17.8, "mean_absolute_difference_in_changes_between_members_as_percent_of_their_mean_size": 10.6}, "LDA against r²SCAN+rVV10": {"on_each_member's_sign": {"agree": 3, "disagree": 0}, "on_each_pair's_order": {"agree": 3, "disagree": 0}, "mean_difference": -0.517, "mean_absolute_difference_as_percent_of_the_mean_size": 20.2, "mean_absolute_difference_in_changes_between_members_as_percent_of_their_mean_size": 46.8}, "HSE06 against r²SCAN+rVV10": {"on_each_member's_sign": {"agree": 3, "disagree": 0}, "on_each_pair's_order": {"agree": 3, "disagree": 0}, "mean_difference": 1.14, "mean_absolute_difference_as_percent_of_the_mean_size": 44.8, "mean_absolute_difference_in_changes_between_members_as_percent_of_their_mean_size": 10.6}, "dielectric-dependent hybrid against r²SCAN+rVV10": {"on_each_member's_sign": {"agree": 3, "disagree": 0}, "on_each_pair's_order": {"agree": 3, "disagree": 0}, "mean_difference": 1.39, "mean_absolute_difference_as_percent_of_the_mean_size": 54.6, "mean_absolute_difference_in_changes_between_members_as_percent_of_their_mean_size": 10.6}}}]}